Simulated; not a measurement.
{"formula": "CsK2ScI6", "space_group": "R3", "property": "relaxed structure and formation energy", "method": {"name": "r²SCAN+rVV10", "program": "our DFT code"}, "notes": ["A learned potential took the relaxation's first steps, and DFT finished it. No distortion of lower symmetry was looked for, except any that an order of spins or orbitals brings, so the crystal may be unstable against one.", "The values with spin–orbit coupling rest on a further run, with no atom moved. All the others leave it out. In our tests on six compounds, our DFT code and VASP differed by 0.01 eV per atom on average in the coupling's effect on the formation energy.", "The hull is built from a list of measured and predicted phases of these elements, in the same method. Most of those were relaxed by a learned potential and then loosely by DFT, which in a few left the potential's cell as it was.", "In our tests the cohesive energies of 22 transition metals missed by 0.4 eV per atom on average, and a compound carries its elements' errors in proportion.", "A label such as K1 counts that element's sites, in the structure's order.", "The formation energy is relative to bcc Cs, bcc K, hcp Sc (ferromagnetic in r²SCAN+rVV10, unlike the real metal; the moments lower that metal by about 40 meV per Sc atom) and solid I₂.", "Our list of phases has no other structure of this formula, so none was compared.", "The gap of a halide in r²SCAN+rVV10 is typically 25 to 35% too narrow, by our tests.", "With spin–orbit coupling a gap in r²SCAN+rVV10 is usually too narrow, so it needn't be nearer the real one than the gap without."], "values": {"formation_energy_eV_per_atom": -1.558, "energy_above_hull_meV_per_atom": 74, "cohesive_energy_eV_per_atom": 3.11, "band_gap_eV": 2.95, "gap_is_direct": false, "least_direct_gap_eV": 2.97, "density_g_per_cm3": 3.57, "volume_Å3_per_atom": 47.31, "magnetic_order": "none", "formation_energy_with_spin_orbit_eV_per_atom": -1.543, "band_gap_with_spin_orbit_eV": 2.71, "least_direct_gap_with_spin_orbit_eV": 2.71, "dimensions_of_bonding": 3, "is_polar": true, "nearest_neighbours_Å": {"Sc–I": 2.9, "K–I": 3.41, "Cs–I": 3.66}, "neighbours": {"Cs": "6 I (3 at 3.66 and 3 at 3.86 Å) [CsI₆ octahedron, angles 84 to 103°]", "K1": "6 I (3 at 3.41 and 3 at 3.58 Å)", "K2": "6 I (3 at 3.48 and 3 at 3.55 Å) [KI₆ octahedron, angles 69 to 107°]", "Sc": "6 I (3 at 2.90 and 3 at 2.91 Å) [ScI₆ octahedron, angles 87 to 95°]", "I1": "1 Sc at 2.91 Å, 2 K at 3.48 and 3.58 Å and 1 Cs at 3.86 Å", "I2": "1 Sc at 2.90 Å, 2 K at 3.41 and 3.55 Å and 1 Cs at 3.66 Å"}, "lowest_mixture_of_other_formulas": [{"formula": "Cs3Sc2I9", "space_group": "P6_3/mmc", "share_of_atoms": 0.467, "formation_energy_eV_per_atom": -1.636, "structure_is_from": "the Materials Project"}, {"formula": "KI", "space_group": "Fm-3m", "share_of_atoms": 0.4, "formation_energy_eV_per_atom": -1.693, "structure_is_from": "the Materials Project"}, {"formula": "ScI3", "space_group": "R-3", "share_of_atoms": 0.133, "formation_energy_eV_per_atom": -1.437, "structure_is_by_analogy": true}], "energy_above_that_mixture_meV_per_atom": 74}, "structure": {"cell": {"a": 8.601, "c": 22.151}, "sites": [["Cs", "3a", 0, 0, 0], ["K", "3a", 0, 0, 0.1941], ["K", "3a", 0, 0, 0.7167], ["Sc", "3a", 0, 0, 0.5159], ["I", "9b", 0.0636, 0.3798, 0.1082], ["I", "9b", 0.075, 0.6872, 0.2618]], "relaxed_in": "r²SCAN+rVV10", "before_relaxation": {"source": "a calculated one from the Alexandria database", "space_group": "R3", "cell": {"a": 8.746, "c": 23.018}, "sites": [["Cs", "3a", 0, 0, 0], ["K", "3a", 0, 0, 0.1961], ["K", "3a", 0, 0, 0.7121], ["Sc", "3a", 0, 0, 0.5131], ["I", "9b", 0.0652, 0.3808, 0.1088], ["I", "9b", 0.0716, 0.6755, 0.2567]]}}, "notes_on_the_results": {"notes": ["No moments survive from a start with parallel spins.", "The band gap is indirect, from the zone-boundary point k = (0.5, 0, 0.5) to Γ. The least direct gap lies at Γ. Here k is in the reciprocal axes of the conventional cell."], "on_the_method": {"known_error": "On compounds with a large volume per atom in our tests, it missed measured formation enthalpies by 0.06 eV per atom and volumes by 1.7% on average. Its competing phases and elements may have used any of our builds. Put on one zero, their energies agreed within 0.13 meV per atom in nine of ten, but about one magnetic run in fifty ended in another state."}}, "run_times": {"relaxation_and_ground_state": ["The learned potential PET-MAD, first guess at the structure, which DFT may not use (10 atoms): 17 s on 4 vCPUs (Intel Xeon).", "Our DFT code, r²SCAN+rVV10 single point, 2 runs (10 atoms): 11 s (16 k-points) and 29 s (25 k-points, spin-polarised) on 4 vCPUs (Intel Xeon).", "Our DFT code, r²SCAN+rVV10 relaxation, 2 runs (10 atoms): 10 s (98 k-points, 2 steps) and 12 s (25 k-points, 6 steps) on 16 vCPUs (Intel Xeon).", "Our DFT code, r²SCAN+rVV10 single point with band energies, 2 runs (10 atoms, 25 k-points): 14 s (bands at 44 k-points) and 30 s (bands at 55 k-points) on 16 vCPUs (Intel Xeon).", "Our DFT code, r²SCAN+rVV10+SOC single point with band energies, 2 runs (10 atoms, 16 k-points): 17 s (bands at 9 k-points) and 19 s (with a search for the band edges over many further k-points) on 16 vCPUs (Intel Xeon).", "Together these used 31 vCPU-minutes."]}}